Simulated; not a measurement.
{"material": "amorphous Hf₅₃Ta₂₆Si₁₂Ti₉ oxide", "family": "amorphous high-κ oxides", "design": {"base": "Hf", "second": "Si", "second_percent": 12, "third": "Ta", "third_percent": 26, "fourth": "Ti", "fourth_percent": 9, "nitrogen": 0}, "nominal_atomic_percent": {"Hf": 16.93, "O": 68.05, "Si": 3.83, "Ta": 8.31, "Ti": 2.88}, "method": "One cell of this glass, which learned potentials quenched from the melt and DFT then relaxed. One cell's values scatter about the glass's. Springs kept the hot anions from pairing. So fast a quench leaves more disorder than a real glass has, and the composition may really crystallise or unmix. VASP then calculated the cells in r²SCAN+rVV10 at one k-point, without spin. A cell counts as relaxed if no force is over 0.15 eV/Å. A learned potential proposes how the ions follow a strain or a field, and directions in which it slides are pinned. That can leave one cell's modulus a fifth too high. The moduli are Voigt's averages, an upper bound. Neighbours are counted within 1.32 times the cation's usual distance to its three nearest anions, and their means are over the cations. The mean bond length averages each kind of bond's median. The formation energy is from the elements' crystals and molecules, whose runs had their own cutoff and k-meshes, with no correction. The electrons' responses are plain r²SCAN's. The spectrum is of independent electrons on a finer mesh, with the empty bands raised by HSE06's shift. Tauc's line is fitted where α is 30,000 to 200,000 per cm, and no gap is given where it ends well below the cells' lowest transitions. The index is at 633 nm, from ε∞ in a finite field, with that spectrum's dispersion.", "check_against_measurements": {"summary": "Against measurements on dense films and bulk glasses of oxides and oxynitrides, this method's mean error, and its root-mean-square error in a change, were: density 1% low and 5% (45 cases); Young's modulus 18% low and 21% (29 cases); index 1% high and 3% (34 cases); dielectric constant κ 3% low and 37% (76 cases); Tauc gap 13% low and 23% (31 cases, and 1 with no value). Over amorphous materials of all sorts, they were 1% high and 2% for 50 bond lengths, and 1% high and 13% for 53 coordination numbers. No formation energy or thermal conductivity was compared.", "properties": {"density": {"bar": "met", "least_change_taken_as_resolved": "12%"}, "Young's modulus": {"bar": "missed, with an error in a change of 21% (23% among films), against a bar of 11% and 64% for predicting no change", "least_change_taken_as_resolved": "26%"}, "refractive index": {"bar": "missed, with an error in a change of 4.1% among films, against a bar of 3.5% and 19% for predicting no change", "least_change_taken_as_resolved": "7%"}, "dielectric constant κ": {"bar": "missed, with an error in a change of 37% (45% among films), against a bar of 15% and 90% for predicting no change", "least_change_taken_as_resolved": "57%"}, "Tauc gap": {"bar": "missed, with an error in a change of 23%, against a bar of 9% and 39% for predicting no change", "least_change_taken_as_resolved": "26%"}, "mean bond length": {"bar": "missed, with an error in a change of 2.7% among films, against a bar of 2% and 22% for predicting no change", "least_change_taken_as_resolved": "4%"}, "mean coordination number": {"bar": "missed, with an error in a change of 13% (15% among films), against a bar of 10% and 69% for predicting no change", "least_change_taken_as_resolved": "17%"}}}, "atoms_in_the_cell": {"Hf": 17, "O": 68, "Si": 4, "Ta": 8, "Ti": 3}, "density_g_per_cm3": 7.811, "youngs_modulus_gpa": 111.832, "mean_coordination": 6.0, "mean_bond_length_angstrom": 2.016, "formation_energy_ev_per_atom": -3.376, "static_dielectric_constant": 17.052, "refractive_index": 2.071, "tauc_gap_ev": 4.789, "bulk_modulus_gpa": 81.4, "shear_modulus_gpa": 43.993, "electronic_dielectric_constant": 4.145, "hse06_gap_between_levels_at_gamma_ev": 4.441, "failures": [], "structure_from_the_learned_potential": {"cubic_cell_side_angstrom": 10.929, "positions_angstrom": {"Hf": [[7.168, 6.639, 9.46], [4.721, 4.469, 8.545], [2.507, 6.57, 3.319], [10.213, 4.673, 9.833], [7.516, 3.865, 6.698], [8.501, 5.784, 1.953], [10.111, 4.944, 4.618], [7.788, 9.888, 7.151], [2.46, 2.605, 9.502], [5.148, 1.304, 2.606], [2.349, 4.565, 6.095], [5.607, 8.777, 4.863], [5.819, 1.451, 8.082], [10.735, 7.95, 9.6], [9.624, 8.635, 4.427], [0.12, 10.878, 8.146], [5.548, 5.043, 3.549]], "O": [[8.128, 10.083, 0.325], [6.603, 1.234, 3.98], [0.585, 3.323, 8.857], [9.518, 9.323, 2.51], [9.59, 4.312, 2.783], [3.857, 9.832, 4.591], [5.14, 6.723, 8.875], [6.155, 10.178, 6.16], [0.504, 6.21, 10.097], [4.832, 10.632, 1.528], [7.163, 2.299, 9.513], [3.251, 1.354, 3.228], [8.744, 5.59, 6.104], [0.309, 4.208, 6.409], [6.349, 9.001, 3.011], [4.737, 5.839, 1.651], [7.991, 8.288, 5.573], [8.941, 7.44, 0.635], [7.489, 1.67, 6.686], [10.711, 1.563, 7.013], [6.853, 5.064, 8.247], [2.94, 2.683, 0.594], [9.784, 0.705, 9.494], [3.62, 8.478, 7.554], [7.457, 8.053, 8.057], [2.899, 3.53, 7.724], [3.583, 4.87, 4.387], [8.975, 10.605, 5.431], [10.449, 7.675, 6.003], [7.042, 4.241, 2.023], [9.749, 9.293, 8.06], [7.112, 10.844, 8.796], [8.344, 5.003, 10.794], [2.223, 7.66, 5.123], [8.606, 2.114, 0.646], [10.656, 9.177, 0.3], [6.581, 4.381, 5.006], [4.517, 7.193, 3.682], [1.841, 0.701, 9.059], [3.875, 9.884, 10.129], [0.063, 0.634, 1.503], [5.576, 3.232, 7.158], [1.354, 7.984, 2.413], [9.26, 3.717, 8.079], [9.218, 1.549, 3.247], [6.923, 6.522, 2.934], [2.392, 2.8, 5.217], [10.768, 3.574, 0.43], [0.627, 9.86, 4.032], [6.443, 7.474, 0.248], [2.218, 10.275, 1.231], [3.864, 8.257, 1.255], [0.825, 2.826, 2.995], [4.46, 2.394, 9.289], [4.57, 3.399, 2.597], [9.316, 6.569, 8.741], [1.275, 9.1, 8.971], [1.138, 5.422, 4.406], [3.071, 4.75, 9.967], [5.967, 1.964, 0.94], [5.548, 4.423, 10.554], [2.377, 4.903, 2.035], [4.217, 0.285, 7.672], [1.695, 10.281, 6.757], [5.516, 7.304, 6.19], [9.021, 3.154, 5.29], [3.659, 5.79, 7.158], [9.524, 6.736, 3.596]], "Si": [[3.693, 9.8, 0.812], [4.526, 7.147, 7.424], [9.127, 9.022, 0.972], [10.642, 3.101, 7.462]], "Ta": [[10.335, 2.295, 1.827], [2.627, 3.099, 3.414], [7.038, 3.315, 0.32], [5.582, 7.664, 1.882], [8.274, 1.386, 4.826], [3.052, 10.048, 8.469], [2.133, 9.469, 5.127], [3.735, 4.405, 0.744]], "Ti": [[0.72, 9.68, 1.984], [8.95, 7.175, 6.913], [8.201, 0.729, 10.214]]}}, "structure_relaxed_by_dft": {"cubic_cell_side_angstrom": 10.739, "positions_angstrom": {"Hf": [[7.202, 6.592, 9.47], [4.574, 4.391, 8.599], [2.651, 6.509, 3.312], [10.024, 4.5, 9.643], [7.371, 3.852, 6.765], [8.119, 5.645, 1.98], [9.973, 5.202, 4.599], [7.792, 9.939, 7.182], [2.205, 2.563, 9.432], [4.839, 0.788, 2.818], [2.373, 4.669, 6.095], [5.726, 8.683, 5.006], [5.507, 1.414, 7.792], [10.595, 7.717, 9.247], [9.297, 8.656, 4.152], [0.202, 10.654, 7.743], [5.488, 4.566, 3.716]], "O": [[7.961, 10.115, 0.277], [6.304, 0.984, 4.048], [0.432, 3.141, 8.598], [9.454, 9.051, 2.153], [9.438, 4.357, 2.801], [4.203, 10.048, 4.376], [5.183, 6.819, 8.959], [6.037, 10.135, 6.336], [0.54, 6.019, 9.851], [5.004, 9.82, 1.639], [6.808, 2.327, 9.338], [2.752, 0.879, 3.283], [8.308, 5.55, 5.919], [0.315, 4.418, 6.395], [6.76, 8.757, 3.222], [4.404, 5.669, 2.091], [7.822, 8.383, 5.577], [8.856, 7.62, 10.559], [7.328, 1.662, 6.702], [0.017, 1.551, 6.694], [6.687, 4.997, 8.316], [2.797, 2.513, 0.793], [9.123, 0.422, 8.565], [3.872, 8.494, 7.264], [7.445, 8.056, 8.058], [2.75, 3.584, 7.731], [3.806, 5.195, 4.661], [8.776, 10.644, 5.256], [10.128, 7.322, 5.53], [6.844, 4.018, 2.102], [9.772, 8.904, 7.574], [6.61, 10.657, 8.766], [8.238, 4.879, 10.7], [2.312, 8.062, 4.724], [8.51, 2.12, 0.401], [10.62, 9.229, 10.72], [6.773, 3.493, 4.785], [4.426, 7.621, 3.637], [1.694, 0.633, 8.929], [4.027, 9.827, 9.818], [0.088, 0.663, 1.434], [5.361, 3.322, 7.04], [1.404, 7.739, 2.164], [9.002, 3.572, 7.974], [8.691, 1.72, 3.04], [6.596, 6.205, 3.258], [2.51, 2.91, 5.136], [0.076, 3.44, 0.429], [0.563, 9.778, 3.706], [6.715, 6.885, 0.763], [2.418, 9.966, 1.128], [4.028, 7.769, 0.814], [0.501, 2.589, 3.292], [4.227, 2.324, 9.177], [4.365, 2.972, 2.864], [9.206, 6.283, 8.42], [1.414, 8.846, 8.577], [1.233, 5.589, 4.467], [2.889, 4.668, 10.019], [5.835, 1.623, 1.165], [5.319, 4.26, 10.638], [2.226, 4.555, 2.334], [3.829, 0.516, 7.263], [1.708, 10.187, 6.391], [5.624, 7.032, 6.167], [9.182, 3.134, 5.524], [3.597, 5.836, 7.331], [9.177, 6.78, 3.331]], "Si": [[3.809, 9.349, 0.612], [4.644, 7.086, 7.441], [9.079, 9.04, 0.594], [10.299, 3.072, 7.027]], "Ta": [[10.076, 2.265, 1.771], [2.334, 2.759, 3.338], [6.763, 3.036, 0.458], [5.559, 7.649, 2.111], [7.964, 1.611, 4.741], [3.034, 9.892, 8.224], [2.283, 9.868, 4.646], [3.572, 4.242, 0.936]], "Ti": [[0.803, 9.404, 1.784], [8.731, 7.132, 6.752], [7.882, 0.759, 9.806]]}}, "run_times": ["melt and quench on the learned potential PET-MAD-S 1.6 (with VASP's single points, to correct its pressure), 6 runs (100 to 101 atoms): 7,405 to 10,725 s each on 4 vCPUs (AMD EPYC).", "r²SCAN+rVV10 relaxation in VASP, 6 runs (100 to 101 atoms): 395 to 1,835 s each on 16 vCPUs (AMD EPYC).", "r²SCAN response to a field in VASP, 4 runs (100 atoms): 1,629 to 2,803 s each on 16 vCPUs (AMD EPYC).", "r²SCAN+rVV10 force constants in VASP, 4 runs (100 atoms): 763 to 1,117 s each on 16 vCPUs (AMD EPYC).", "r²SCAN+rVV10 elastic constants in VASP, 6 runs (100 to 101 atoms): 1,047 to 2,246 s each on 16 vCPUs (AMD EPYC).", "HSE06 levels in VASP, 4 runs (100 atoms): 137 to 278 s each on 16 vCPUs (AMD EPYC, Intel Xeon).", "r²SCAN optical spectrum in VASP, 4 runs (100 atoms): 725 to 1,131 s each on 16 vCPUs (AMD EPYC)."]}